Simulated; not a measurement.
{"formula": "Ba3TeO4Br2", "space_group": "Amm2", "property": "relaxed structure and formation energy", "method": {"name": "r²SCAN+rVV10", "program": "dft"}, "notes": ["A learned potential took the relaxation's first steps, and DFT finished it. No distortion of lower symmetry was looked for, except any that an order of spins or orbitals brings, so the crystal may be unstable against one.", "The values with spin–orbit coupling rest on a further run, with no atom moved. All the others leave it out.", "The hull is built from a list of measured and predicted phases of these elements, in the same method. Most of those were relaxed by a learned potential and then loosely by DFT, which in a few left the potential's cell as it was.", "A label such as Ba1 counts that element's sites, in the structure's order.", "The formation energy is relative to bcc Ba, trigonal Te, solid Br₂ and O₂ molecules.", "Our list of phases has no other structure of this formula, so none was compared.", "The gap in r²SCAN+rVV10 is typically 20 to 30% too narrow, by our tests."], "values": {"formation_energy_eV_per_atom": -2.48, "energy_above_hull_meV_per_atom": 19, "cohesive_energy_eV_per_atom": 4.83, "band_gap_eV": 3.67, "gap_is_direct": false, "least_direct_gap_eV": 3.89, "density_g_per_cm3": 5.39, "volume_Å3_per_atom": 23.53, "magnetic_order": "none", "formation_energy_with_spin_orbit_eV_per_atom": -2.474, "band_gap_with_spin_orbit_eV": 3.65, "least_direct_gap_with_spin_orbit_eV": 3.88, "dimensions_of_bonding": 3, "is_polar": true, "nearest_neighbours_Å": {"Te–O": 1.99, "Ba–O": 2.56, "Ba–Br": 3.42}, "neighbours": {"Ba1": "4 O at 2.56 Å and 4 Br (2 at 3.46 and 2 at 3.53 Å) [BaO₄Br₄ square antiprism]", "Ba2 and Ba3": "4 O at 2.61 to 2.64 Å and 4 Br at 3.42 to 3.68 Å [BaO₄Br₄ square antiprism]", "Te": "4 O at 1.99 Å", "Br1 and Br2": "6 Ba at 3.42 to 3.68 Å", "O": "1 Te at 1.99 Å and 3 Ba (1 at 2.56, 1 at 2.61 and 1 at 2.64 Å)"}, "shortest_distances_of_other_pairs_Å": {"Ba–Te": 3.67}, "lowest_mixture_of_other_formulas": [{"formula": "Ba3TeO6", "space_group": "P-1", "share_of_atoms": 0.375, "formation_energy_eV_per_atom": -2.578, "structure_is_by_analogy": true}, {"formula": "Ba6(Te2O6)(TeO3)2Br4", "space_group": "C2/m", "share_of_atoms": 0.325, "formation_energy_eV_per_atom": -2.289, "structure_is_by_analogy": true}, {"formula": "Ba4OBr6", "space_group": "P6_3mc", "share_of_atoms": 0.275, "formation_energy_eV_per_atom": -2.678, "structure_is_from": "the Materials Project"}, {"formula": "BaTe", "space_group": "Fm-3m", "share_of_atoms": 0.025, "formation_energy_eV_per_atom": -2.114, "structure_is_from": "the Materials Project"}], "energy_above_that_mixture_meV_per_atom": 19}, "structure": {"cell": {"a": 5.886, "b": 5.886, "c": 13.584}, "sites": [["Ba", "2a", 0, 0, 0], ["Ba", "2a", 0, 0, 0.2971], ["Ba", "2b", 0.5, 0, 0.5069], ["Te", "2b", 0.5, 0, 0.8383], ["Br", "2a", 0, 0, 0.6344], ["Br", "2b", 0.5, 0, 0.1437], ["O", "8f", 0.2774, 0.2233, 0.8913]], "relaxed_in": "r²SCAN+rVV10", "before_relaxation": {"source": "a calculated one, made by putting other elements into a structure from the Materials Project or the Crystallography Open Database and relaxing it with the learned potential PET-OMat", "space_group": "Amm2", "cell": {"a": 5.968, "b": 5.984, "c": 14.543}, "sites": [["Ba", "2a", 0, 0, 0], ["Ba", "2a", 0, 0, 0.3055], ["Ba", "2b", 0.5, 0, 0.505], ["Te", "2b", 0.5, 0, 0.8465], ["Br", "2a", 0, 0, 0.6262], ["Br", "2b", 0.5, 0, 0.1377], ["O", "8f", 0.2766, 0.2237, 0.8953]]}}, "notes_on_the_results": {"notes": ["Through its 4 Br and 4 O, Ba1 shares faces with 5 Ba, edges with 2 Ba and 2 Te, and corners with 8 Ba. Through its 4 Br and 4 O, Ba2 shares a face with 1 Ba, edges with 8 Ba, and corners with 8 Ba and 4 Te. Through its 4 Br and 4 O, Ba3 shares faces with 4 Ba, edges with 6 Ba and 2 Te, and corners with 4 Ba. Through its 4 O, Te shares edges with 4 Ba, and corners with 4 Ba.", "No moments survive from a start with parallel spins.", "The band gap is indirect, from a point near k = (0.5, 0.41, 0) to the zone-boundary point k = (0, 0, 1). The least direct gap lies at the zone-boundary point k = (0, 0, 1). Here k is in the reciprocal axes of the conventional cell."], "on_the_method": {"known_error": "On compounds with a large volume per atom in our tests, it missed measured formation enthalpies by 0.06 eV per atom and volumes by 1.7% on average. Its competing phases and elements may have used any of our builds. Put on one zero, their energies agreed within 0.13 meV per atom in nine of ten, but about one magnetic run in fifty ended in another state."}}, "run_times": {"relaxation_and_ground_state": ["The learned potential PET-MAD, first guess at the structure, which DFT may not use (10 atoms): 12 s on 4 vCPUs (Intel Xeon).", "r²SCAN+rVV10 single point, 3 runs (10 atoms): from 9 s (36 k-points) to 16 s (200 k-points) on 4 vCPUs (AMD EPYC), summing to 39 s.", "r²SCAN+rVV10 relaxation (10 atoms, 36 k-points, 6 steps): 19 s on 4 vCPUs (AMD EPYC).", "r²SCAN+rVV10 single point with band energies (10 atoms, 36 k-points, bands at 63 k-points): 11 s on 16 vCPUs (AMD EPYC).", "r²SCAN+rVV10 single point with band energies, 2 runs (10 atoms, 36 k-points): 12 s (bands at 15 k-points) and 13 s (bands at 20 k-points) on 4 vCPUs (AMD EPYC).", "r²SCAN+rVV10+SOC single point with band energies (10 atoms, 36 k-points, bands at 12 k-points): 13 s on 16 vCPUs (AMD EPYC).", "Together these used 13 vCPU-minutes."]}}